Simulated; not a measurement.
{"film": "amorphous In–Ga–Zn oxide (In:Ga:Zn = 1:4:1)", "defect": "two H in an oxygen vacancy", "method": "Plane-wave PAW DFT in VASP 6.6.1, with the potentials In_d, Ga_d_GW, Zn, O and H, at 450 eV, in a periodic amorphous cell of about 72 metal atoms, made self-consistent at the one k-point (¼, ¼, ¼). Each run begins with a rough one in PBEsol, which in a charged cell gives a BRMIX warning, as it starts from neutral atoms. Every run is a single point at a structure that r²SCAN relaxed in our DFT code, in a cell that a learned potential had quenched. A defect's structure is a minimum from a search about one site. It needn't be the lowest there, nor its charge the stable one. The cell has one defect for about 100 O, and a uniform background cancels any charge. Its O are matched to the perfect film's by the least movement, which also names any vacant site, and a distance from the defect is from the nearest of that site and its H. r²SCAN and LAK are meta-GGAs, and HSE06 is a screened hybrid. A shift is a core electron's binding energy, as XPS sees it, less its element's mean in the perfect cell. An initial-state shift has no hole, and is that of the depth of r²SCAN's 1s level, for the metals too. A shift with the hole comes from the cost in total energy of taking an electron from one atom's O 1s, In 3d, Ga 2p or Zn 2p shell and out of the cell, while the valence electrons relax, without spin, and the atoms and the other core electrons are held. That cost less the 1s level's depth is set against its mean over eight O, or two atoms of that metal, drawn at random from the perfect cell, and the difference is added to the initial-state shift. A defect's cell is aligned with the perfect one on the levels of the half of the atoms that lie furthest from the defect. The atoms described are any hydroxyl's O, the nearest metal to any H on metal and, where electrons are trapped, the nearby metal or pair of metals whose spheres gain most s electrons in r²SCAN. Beside an H, those must also match the metals that hold the electrons in our DFT code. If that leaves no O or no metal, the most changed one is added, which is that within 4 Å whose 1s level the defect moves most, up or down. In, Ga and Zn count as bonded to O within 2.65, 2.35 and 2.5 Å, and to H within 2.45, 2.2 and 2.25, and H to O within 1.3.", "film's_making": "The film is modelled by 8 cubic, periodic and stoichiometric cells of 174 atoms, with no surface and no hydrogen of their own. A learned potential cooled each from a melt, at 10 K/ps from 1,900 to 700 K, at no pressure. r²SCAN relaxed the cells to zero pressure, though a cube keeps a shear stress of about 1 GPa, and aged them: it put a vacancy (neutral, and +2) or a proton at each O, or a hydride beside each metal atom, relaxed, undid that and relaxed again, and kept any form that was over 0.04 eV lower with no O–O or metal–metal bond. A wider search can still find lower ones. A sputtered or ALD film isn't made so, and its structure may differ.", "known_errors": "An initial-state shift can have the wrong sign beside a defect: in our first 450 or so defects, r²SCAN's hole added 0.4 to 1.0 eV at a hydroxyl, and took 0.3 to 1.0 eV from a metal with trapped electrons, 0.2 ± 0.1 from a hydride's metal and 0.1 ± 0.2 from an O beside a vacancy. Beside a charged defect that was alone, with no free carriers, the shifts would be roughly 0.2 eV higher for each positive charge and lower for each negative one, which can be 100% of them, and that isn't added. The few drawn atoms leave the zero of the shifts with a hole unsure by about 0.04 eV, or 8% of a shift of 0.5 eV. In five defects' cells, a cutoff of 600 eV or four k-points moved r²SCAN's shifts by at most 0.01 eV, or 2% of their mean size. Between gases, such shifts were within about 5% of those of PySCF with all electrons, though each metal had only two or three gases. No larger cell was tried, and no second code has repeated a film.", "lab_check": "Against hydroxyls' measured O 1s shifts in eight crystalline hydroxides and oxyhydroxides, r²SCAN's were 14% (0.16 eV) off on average, mostly too small, which passes our bar of 25%. LAK's and HSE06's were 12% off. In amorphous InGaZnO₄, ZnGa₂O₄ and ZnAl₂O₄, seven separations of O 1s from a metal's line, less the same in that metal's own oxide, were 92% (0.23 eV) off in r²SCAN, which misses that bar, though the sources themselves scatter by 0.1 to 0.3 eV. The shifts of metal–metal bonds in GaSe and InSe had the right sign and were 33% too small, but are too few for a test. No shift at a vacancy or a hydride was checked.", "series": "XPS shifts: pairs of H in oxygen vacancies in amorphous In–Ga–Zn oxide (In:Ga:Zn = 1:4:1)", "cell": {"name": "cell 2, site 164", "atoms_with_no_defect": "In12 Ga48 Zn12 O102", "side_Å": 12.82, "film's_density_g/cm³": 5.53}, "charge": "0", "hydrogen_is": "two H on metals", "metals_about_the_vacant_site_in_the_perfect_film": "Ga3", "atoms_within_4_Å_of_the_defect_or_described_below,_by_their_numbers_in_this_cell,_xyz_in_Å": "the vacant site: -0.44 0.01 1.56; H 173: 0.00 0.00 0.00; H 174: -0.81 -0.12 1.86; Ga 13: -0.50 -1.43 0.41; Ga 52: -2.13 0.29 2.67; Zn 71: 0.31 1.11 -1.35; O 155: 2.11 0.00 -0.93; Ga 26: 0.67 1.23 3.30; O 79: -1.14 1.41 3.77; O 167: -1.63 1.52 -1.18; O 137: 0.07 -2.51 1.93; O 84: 0.54 -2.52 -0.72; O 88: -3.02 -1.36 2.75; Ga 33: 1.45 -1.56 2.86; O 169: 2.22 0.18 2.47; O 103: -3.36 1.11 1.54; O 154: 0.59 -0.66 4.35; O 144: -2.21 -1.92 0.01; O 80: 1.09 2.59 2.12; Ga 34: 3.06 -0.05 0.70; Ga 57: -2.54 2.12 0.26; O 141: 0.99 3.06 -0.88; Ga 15: 1.09 -2.12 -2.44; O 106: -1.59 3.24 1.33; O 145: 0.50 0.95 -3.29; O 105: 2.55 -2.05 1.29; Ga 56: -3.73 -1.94 1.11; O 127: -0.50 -1.54 -3.19; Zn 60: 0.17 3.73 0.84; O 96: -1.58 -2.82 4.66; Ga 36: 1.71 -3.58 0.35", "atoms": [{"line": "O 1s of atom 155", "is": "the most changed O within 4 Å", "neighbours_(and_how_many_O_each_metal_has)": "Ga at 1.83 Å (4 O), Ga at 1.89 Å (5 O), Zn at 2.16 Å (4 O)", "from_the_defect_Å": 2.3, "in_the_perfect_film": "Ga at 1.87 Å (4 O), Ga at 1.91 Å (5 O), Zn at 2.04 Å (4 O)", "moved_from_there_Å": 0.18, "initial-state_shift_in_r²SCAN_eV": -0.25, "of_which_the_change_from_the_perfect_film_eV": -0.36, "shift_with_the_hole_eV": {"r²SCAN": -0.39, "LAK": -0.43, "HSE06": -0.41}}, {"line": "Ga 2p of atom 13", "is": "the nearest metal to an H on metal", "neighbours": "O at 1.83, 1.88 and 1.95 Å; H at 1.57 and 1.98 Å; nearest metal Zn at 3.02 Å", "from_the_defect_Å": 1.57, "in_the_perfect_film": "O at 1.82, 1.83, 1.84 and 1.94 Å; nearest metal Ga at 2.96 Å", "moved_from_there_Å": 0.24, "initial-state_shift_in_r²SCAN_eV": 0.13, "of_which_the_change_from_the_perfect_film_eV": -0.11, "shift_with_the_hole_eV": {"r²SCAN": -0.12, "LAK": -0.14, "HSE06": -0.12}}, {"line": "Ga 2p of atom 52", "is": "the nearest metal to an H on metal", "neighbours": "O at 1.86, 1.86 and 1.88 Å; H at 1.60 Å; nearest metal Ga at 3.02 Å", "from_the_defect_Å": 1.6, "in_the_perfect_film": "O at 1.83, 1.85, 1.87 and 1.92 Å; nearest metal Ga at 2.89 Å", "moved_from_there_Å": 0.11, "initial-state_shift_in_r²SCAN_eV": 0.18, "of_which_the_change_from_the_perfect_film_eV": 0.02, "shift_with_the_hole_eV": {"r²SCAN": -0.01, "LAK": -0.02, "HSE06": -0.01}}], "other_atoms_within_4_Å": {"columns": "the atom (and its neighbours), its distance from the defect in Å, its initial-state shift in r²SCAN, and the change in that from the perfect film, in eV", "rows": ["Zn 71 (4 O and 1 H, was 4 O) 1.77 0.19 -0.03", "Ga 26 (5 O) 2.39 0.20 0.16", "O 79 (InGa2) 2.47 -0.15 0.04", "O 167 (InGaZn) 2.52 -0.56 -0.25", "O 137 (InGa2, was InGa3) 2.55 0.36 -0.14", "O 84 (Ga3) 2.68 -0.06 -0.21", "O 88 (InGa2) 2.69 0.15 -0.15", "Ga 33 (5 O) 2.78 0.04 -0.12", "O 169 (Ga4) 2.81 0.41 0.01", "O 103 (Ga2Zn) 2.85 -0.08 -0.06", "O 154 (InGa3, was InGa2) 2.91 -0.25 0.11", "O 144 (Ga2Zn) 2.93 0.09 -0.08", "O 80 (Ga2Zn) 3.04 -0.39 0.06", "Ga 34 (5 O) 3.14 -0.02 -0.11", "Ga 57 (4 O) 3.25 -0.35 -0.08", "O 141 (InGaZn2) 3.33 0.65 0.03", "Ga 15 (4 O) 3.41 0.17 0.00", "O 106 (Ga2Zn) 3.44 -0.42 -0.05", "O 145 (Ga2Zn) 3.46 -0.40 0.00", "O 105 (Ga4) 3.52 -0.40 -0.05", "Ga 56 (4 O) 3.53 0.15 -0.06", "O 127 (Ga3) 3.58 0.16 0.05", "Zn 60 (5 O) 3.83 -0.36 0.03", "O 96 (In3) 3.97 -0.29 0.03", "Ga 36 (5 O, was 6 O) 3.98 0.12 -0.01"]}, "initial-state_shifts_in_r²SCAN_of_the_cell's_101_O": {"mean_change_from_the_perfect_film_of_the_17_within_4_Å_eV": -0.06, "greatest_eV": {"here": 1.28, "at_the_same_sites_in_the_perfect_film": 1.29}, "number_over_+0.8_eV": {"here": 1, "at_the_same_sites_in_the_perfect_film": 1}}, "mean_seconds_for_one_hole_on_16_vCPUs,_with_the_last_two_starting_from_r²SCAN's_orbitals": {"the start in PBEsol": 270, "r²SCAN": 421, "LAK": 420, "HSE06": 2337}, "run_times": ["r²SCAN ground state, with core levels and field gradients, in VASP, 2 runs (174 to 175 atoms): 686 to 726 s each on 16 vCPUs (AMD EPYC, Intel Xeon).", "single points with a core hole in r²SCAN, then LAK, then HSE06, in VASP, 3 runs (175 atoms): 2,924 to 3,879 s each on 16 vCPUs (Intel Xeon).", "LAK ground state, with core levels and field gradients, in VASP (175 atoms): 990 s on 16 vCPUs (AMD EPYC).", "HSE06 ground state, with core levels and field gradients, in VASP (175 atoms): 3,683 s on 16 vCPUs (AMD EPYC)."]}